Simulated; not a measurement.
{"formula": "SrLaIn6", "space_group": "P4/mmm", "property": "relaxed structure and formation energy", "method": {"name": "r²SCAN", "program": "dft", "known_error": "On alloys and other crystals with few anions or none in our tests, it missed measured formation enthalpies by 0.05 eV per atom and volumes by 1.5% on average. Its competing phases and elements may have used any of our builds. Put on one zero, their energies agreed within 0.13 meV per atom in nine of ten, but about one magnetic run in fifty ended in another state."}, "notes": ["A learned potential took the relaxation's first steps, and DFT finished it. No distortion of lower symmetry was looked for, except any that an order of spins or orbitals brings, so the crystal may be unstable against one.", "The hull is built from a list of measured and predicted phases of these elements, in the same method. Most of those were relaxed by a learned potential and then loosely by DFT, which in a few left the potential's cell as it was.", "The states at the Fermi level are averaged over about 0.1 eV.", "A label such as In1 counts that element's sites, in the structure's order.", "The formation energy is relative to fcc Sr (ferromagnetic in r²SCAN, unlike the real metal; the moments lower that metal by about 8 meV per Sr atom), double hcp La and tetragonal In.", "Our list of phases has no other structure of this formula, so none was compared."], "structure": {"cell": {"a": 4.796, "c": 9.569}, "sites": [["Sr", "1a", 0, 0, 0], ["La", "1b", 0, 0, 0.5], ["In", "1c", 0.5, 0.5, 0], ["In", "1d", 0.5, 0.5, 0.5], ["In", "4i", 0, 0.5, 0.2509]], "relaxed_in": "r²SCAN", "before_relaxation": {"source": "a calculated one, made by putting other elements into a structure from the Materials Project or the Crystallography Open Database and relaxing it with the learned potential PET-OMat", "space_group": "P4/mmm", "cell": {"a": 4.836, "c": 9.678}, "sites": [["Sr", "1a", 0, 0, 0], ["La", "1b", 0, 0, 0.5], ["In", "1c", 0.5, 0.5, 0], ["In", "1d", 0.5, 0.5, 0.5], ["In", "4i", 0, 0.5, 0.2545]]}}, "values": {"formation_energy_eV_per_atom": -0.481, "energy_above_hull_meV_per_atom": 62, "cohesive_energy_eV_per_atom": 3.0, "band_gap_eV": 0.0, "states_at_fermi_level_per_eV_per_atom": 0.56, "unenhanced_sommerfeld_coefficient_mJ_per_K2_per_mol_of_atoms": 1.32, "density_g_per_cm3": 6.91, "volume_Å3_per_atom": 27.51, "magnetic_order": "none", "dimensions_of_bonding": 3, "is_polar": false, "nearest_neighbours_Å": {"In–In": 3.38, "La–In": 3.38, "Sr–In": 3.39}, "neighbours": {"Sr": "12 In at 3.39 Å [cuboctahedron]", "La": "12 In (8 at 3.38 and 4 at 3.39 Å) [cuboctahedron]", "In1": "4 Sr at 3.39 Å and 8 In at 3.39 Å [cuboctahedron]", "In2": "8 In at 3.38 Å and 4 La at 3.39 Å [cuboctahedron]", "In3": "2 La at 3.38 Å, 8 In (2 at 3.38 and 6 at 3.39 Å) and 2 Sr at 3.39 Å [cuboctahedron]"}, "lowest_mixture_of_other_formulas": [{"formula": "LaIn3", "space_group": "P6_3/mmc", "share_of_atoms": 0.5, "formation_energy_eV_per_atom": -0.598, "structure_is_by_analogy": true}, {"formula": "SrIn4", "space_group": "I4/mmm", "share_of_atoms": 0.312, "formation_energy_eV_per_atom": -0.407, "structure_is_from": "the Materials Project"}, {"formula": "SrIn2", "space_group": "P6_3/mmc", "share_of_atoms": 0.188, "formation_energy_eV_per_atom": -0.621, "structure_is_from": "the Materials Project"}], "energy_above_that_mixture_meV_per_atom": 62}, "notes_on_the_results": {"notes": ["No moments survive from a start with parallel spins."]}, "run_times": {"relaxation_and_ground_state": ["The learned potential PET-MAD, first guess at the structure, which DFT may not use (8 atoms): 13 s on 4 vCPUs (AMD EPYC).", "r²SCAN single point, 4 runs (8 atoms): from 9 s (144 k-points, light settings) to 16 s (432 k-points) on 4 vCPUs (AMD EPYC), summing to 49 s.", "r²SCAN relaxation (8 atoms, 192 k-points, 4 steps): 15 s on 4 vCPUs (AMD EPYC).", "r²SCAN single point with band energies (8 atoms, 192 k-points, bands at 121 k-points): 7 s on 16 vCPUs (AMD EPYC).", "Together these used 7.0 vCPU-minutes."]}}